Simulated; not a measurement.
{"formula": "TiFeZn", "space_group": "I4mm", "property": "electric field gradients and quadrupole couplings", "method": {"name": "r²SCAN", "program": "dft", "known_error": "In our tests on 74 crystals, none a known magnet or with a U, 83 quadrupole couplings lay typically 10% from the measured ones, but small ones can be far off, and in four salts with nearly degenerate d orbitals Fe's Mössbauer splittings were mostly 1.6 to 3 times too large."}, "notes": ["The gradients are for atoms at rest. Vzz is the tensor's principal value of largest size. A coupling is the size of eQVzz/h, for the isotope's tabulated quadrupole moment Q (Stone, IAEA, INDC(NDS)-0833, 2021).", "The gradients are those of the magnetic state, whose order, uneven filling of the orbitals or slight distortion can give a site a gradient or an asymmetry that the structure's symmetry forbids. Where it makes a site's atoms differ, the largest is given. An NQR line leaves out the hyperfine field of that order, which would split it.", "The remaining notes are on the crystal's structure and ground state.", "r²SCAN puts the magnetic metals Cr, Fe and Co too low in energy beside many of their compounds, so one that has been made can seem unstable, most of all where that element is among its competing phases.", "r²SCAN can give a metal moments that are too large, or that the real one lacks, and can choose the wrong order."], "caution": "Some of these results are doubtful; see the notes after them.", "values": {"sites": {"Ti": {"Vzz_1e21_V_per_m2": 1.5, "asymmetry": 0.0, "isotope": "49Ti", "quadrupole_coupling_size_MHz": 8.96, "highest_NQR_line_MHz": 1.92}, "Fe": {"Vzz_1e21_V_per_m2": 0.51, "asymmetry": 0.0}, "Zn": {"Vzz_1e21_V_per_m2": -3.11, "asymmetry": 0.0, "Vzz_axis": "along c (along its bonds to Fe and Ti)", "isotope": "67Zn", "quadrupole_coupling_size_MHz": 9.18, "highest_NQR_line_MHz": 2.76}}}, "structure": {"cell": {"a": 3.133, "c": 8.512}, "sites": [["Ti", "2a", 0, 0, 0], ["Fe", "2a", 0, 0, 0.3505], ["Zn", "2a", 0, 0, 0.6851]], "relaxed_in": "r²SCAN", "starting_structure": "a calculated one from the Alexandria database"}, "ground_state": {"method": "r²SCAN", "program": "dft", "energy_above_hull_meV_per_atom": 125, "magnetic_order": "ferrimagnetic"}, "notes_on_the_results": {"notes": ["At Ti and Fe, a coarser mesh of k-points may change the gradient by up to a quarter, or by 0.04 × 10²¹ V/m² where it is small."]}, "run_times": {"this_property": ["r²SCAN single point with electric field gradients, 2 runs (3 atoms, spin-polarised): 36 s (9,600 k-points) and 82 s (23,328 k-points) on 16 vCPUs (AMD EPYC)."]}}